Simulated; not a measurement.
{"formula": "YZr4N4", "space_group": "I4/m", "property": "orbital make-up of the electronic states", "method": {"name": "r²SCAN, with Löwdin's projections of the states", "program": "our DFT code", "known_error": "In our tests on 61 crystals, our DFT code and VASP agreed within 0.05 eV on a centre and 1 point on a share nine times in ten, but another choice of orbitals often changes a share by 10 to 60% of itself, and typically moves a centre by 0.1 eV, or by 0.3 for an early metal's d and 0.7 for a metal's p."}, "notes": ["Our DFT code projects the states on free atoms' orbitals, made orthogonal by Löwdin's method, and our own script averages over energy, so counts and shares are approximate.", "A shell's centre is the mean energy of the middle 80% of its filled states, over all its element's atoms, and its marks are the means around their 10% and 90% points. Its count includes its share of the bonds, so a formally empty shell has one too.", "What a shell has below the lowest energy that is counted, as in the 2s bands of N, O and F, is left out, so its count can be short.", "Energies are from the Fermi level, and states are counted down to −12 eV. A shell may have gaps between its marks, so its centre is a mean and needn't be a level. Weight in a distant band can pull a mark far out, and the centre too.", "Densities of states are of both spins, and are converged to about 5%, except beside narrow peaks and in dips. Those at the Fermi level are averaged over about 0.1 eV, so beside a steep edge they take in its tail.", "The rest of the states lies in shells that aren't named, such as most elements' outer s, or in no orbital, as between the atoms. Most metals' empty p shells aren't projected on, so their neighbours' counts and shares take in part of that weight.", "The d shell of Y is wide enough to take in part of the neighbours' states, so its weight in the filled states and at the Fermi level can be too high."], "values": {"filled_shells": {"Y 4d": {"electrons_per_atom": 2.0, "centre_eV": -2.59, "lower_mark_eV": -5.9, "upper_mark_eV": -0.4}, "Zr 4d": {"electrons_per_atom": 2.5, "centre_eV": -3.51, "lower_mark_eV": -6.1, "upper_mark_eV": -0.6}, "N 2p": {"electrons_per_atom": 4.1, "centre_eV": -5.04, "lower_mark_eV": -6.3, "upper_mark_eV": -3.9}}, "states_at_the_fermi_level_per_eV_per_atom": 0.33, "mean_states_per_eV_per_atom_in_ranges_from_the_fermi_level": {"−1.5 to 0 eV": 0.34, "−0.3 to 0 eV": 0.3, "0 to 0.3 eV": 0.35, "0 to 1.5 eV": 0.41}, "shares_at_the_fermi_level_percent": {"Zr 4d": 64, "Y 4d": 17, "N 2p": 14, "the rest": 5}, "states_at_the_fermi_level_per_eV_per_atom_of_its_element": {"Y 4d": 0.52, "Zr 4d": 0.48, "N 2p": 0.1}}, "structure": {"cell": {"a": 7.426, "c": 4.574}, "sites": [["Y", "2a", 0, 0, 0], ["Zr", "8h", 0.1847, 0.3888, 0], ["N", "8h", 0.1014, 0.6922, 0]], "relaxed_in": "r²SCAN", "starting_structure": "a calculated one from the Alexandria database"}, "ground_state": {"method": "r²SCAN", "program": "our DFT code", "energy_above_hull_meV_per_atom": 37, "magnetic_order": "none"}, "notes_on_the_results": {"notes": ["Within 1.5 eV of the Fermi level the density of states, per eV and atom and averaged over about 0.1 eV, is highest (0.51) at +1.05 eV. Within 1.5 eV of the Fermi level it is lowest (0.27) at −0.65 eV."]}, "run_times": {"this_property": ["Our DFT code, r²SCAN single point with density of states (9 atoms, 9×9×9 k-mesh, 17×17×17 k-mesh for the density of states): 16 s on 16 vCPUs (AMD EPYC)."]}}